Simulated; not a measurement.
{"formula": "YNi3", "space_group": "R-3m", "property": "shifts of the vibrations at Γ with pressure", "method": {"name": "harmonic modes at Γ, from force constants by displacements in r²SCAN, in cells with 2% less and more volume, with the shape and atoms relaxed, in the same magnetic order", "program": "The DFT code, with our own scripts for the modes and their slopes", "known_error": "In our only test on a metal, Sb, the slope was nearly twice the measured one, while in 14 insulators without moments, half of 62 measured slopes, all under 10 cm⁻¹ per GPa, were met within 0.4."}, "notes": ["A Grüneisen parameter is −d ln ν/d ln V, and a slope is that times the frequency over the bulk modulus, both at zero pressure and 0 K.", "In our tests, two codes' Grüneisen parameters differed by up to 0.15 for lines above 170 cm⁻¹, and mostly by up to 0.4 for those from 90 to 150, and none under 90 was compared. For a line near 90 cm⁻¹ that pressure softens fast, they were −5.9 and −4.4.", "In our tests on 20 non-magnetic metals in r²SCAN, 1.5 times the k-points along each axis changed the highest line's Grüneisen parameter by 3% or less in 18, and by 10 and 14% in the other two.", "The k-points can move a metal's low modes far: in our tests a denser mesh raised one by half in one metal, and made a large imaginary one real in another."], "caution": "Some of these results are doubtful; see the notes after them.", "structure": {"cell": {"a": 4.931, "c": 24.136}, "sites": [["Y", "3a", 0, 0, 0], ["Y", "6c", 0, 0, 0.1387], ["Ni", "3b", 0, 0, 0.5], ["Ni", "6c", 0, 0, 0.3332], ["Ni", "18h", 0.1662, 0.8338, 0.2522]], "relaxed_in": "r²SCAN", "starting_structure": "a measured one from the Crystallography Open Database"}, "values": {"highest_mode_slope_cm-1_per_GPa": 4.6, "highest_mode_gruneisen_parameter": 2.19, "least_gruneisen_parameter_of_modes_from_50_cm-1": 0.4, "modes": [{"frequency_cm-1": 94, "symmetry": "Eu", "allowed_in": "infrared", "gruneisen_parameter": 1.6, "slope_cm-1_per_GPa": 1.0, "kinetic_energy_and_motion": "Y 71%, Ni 29%"}, {"frequency_cm-1": 107, "symmetry": "Eg", "allowed_in": "Raman", "gruneisen_parameter": 1.2, "slope_cm-1_per_GPa": 0.9, "kinetic_energy_and_motion": "Ni 90%"}, {"frequency_cm-1": 114, "symmetry": "Eg", "allowed_in": "Raman", "gruneisen_parameter": 1.4, "slope_cm-1_per_GPa": 1.1, "kinetic_energy_and_motion": "Ni 99%"}, {"frequency_cm-1": 117, "symmetry": "A2u", "allowed_in": "infrared", "gruneisen_parameter": 1.8, "slope_cm-1_per_GPa": 1.5, "kinetic_energy_and_motion": "Y 68%, Ni 32%"}, {"frequency_cm-1": 148, "symmetry": "Eu", "allowed_in": "infrared", "gruneisen_parameter": 1.8, "slope_cm-1_per_GPa": 1.8, "kinetic_energy_and_motion": "Y 51%, Ni 49%"}, {"frequency_cm-1": 150, "symmetry": "A2g", "allowed_in": "neither Raman nor infrared", "gruneisen_parameter": 0.4, "slope_cm-1_per_GPa": 0.4, "kinetic_energy_and_motion": "Ni 100%"}, {"frequency_cm-1": 152, "symmetry": "A1u", "allowed_in": "neither Raman nor infrared", "gruneisen_parameter": 0.4, "slope_cm-1_per_GPa": 0.4, "kinetic_energy_and_motion": "Ni 100%"}, {"frequency_cm-1": 158, "symmetry": "A1g", "allowed_in": "Raman", "gruneisen_parameter": 1.5, "slope_cm-1_per_GPa": 1.6, "kinetic_energy_and_motion": "Y 91%"}, {"frequency_cm-1": 168, "symmetry": "Eu", "allowed_in": "infrared", "gruneisen_parameter": 1.3, "slope_cm-1_per_GPa": 1.5, "kinetic_energy_and_motion": "Ni 91%"}, {"frequency_cm-1": 175, "symmetry": "A2u", "allowed_in": "infrared", "gruneisen_parameter": 1.21, "slope_cm-1_per_GPa": 1.5, "kinetic_energy_and_motion": "Y 95%"}, {"frequency_cm-1": 182, "symmetry": "Eg", "allowed_in": "Raman", "gruneisen_parameter": 1.26, "slope_cm-1_per_GPa": 1.6, "kinetic_energy_and_motion": "Y 71%, Ni 29%"}, {"frequency_cm-1": 192, "symmetry": "Eu", "allowed_in": "infrared", "gruneisen_parameter": 1.46, "slope_cm-1_per_GPa": 1.9, "kinetic_energy_and_motion": "Ni 77%, Y 23%"}, {"frequency_cm-1": 193, "symmetry": "A1g", "allowed_in": "Raman", "gruneisen_parameter": 1.59, "slope_cm-1_per_GPa": 2.1, "kinetic_energy_and_motion": "Ni 92%"}, {"frequency_cm-1": 198, "symmetry": "Eu", "allowed_in": "infrared", "gruneisen_parameter": 2.07, "slope_cm-1_per_GPa": 2.9, "kinetic_energy_and_motion": "Ni 94%"}, {"frequency_cm-1": 214, "symmetry": "A2u", "allowed_in": "infrared", "gruneisen_parameter": 2.42, "slope_cm-1_per_GPa": 3.6, "kinetic_energy_and_motion": "Ni 97%"}, {"frequency_cm-1": 215, "symmetry": "Eg", "allowed_in": "Raman", "gruneisen_parameter": 1.82, "slope_cm-1_per_GPa": 2.7, "kinetic_energy_and_motion": "Ni 96%"}, {"frequency_cm-1": 215, "symmetry": "A1g", "allowed_in": "Raman", "gruneisen_parameter": 1.74, "slope_cm-1_per_GPa": 2.6, "kinetic_energy_and_motion": "Ni 99%"}, {"frequency_cm-1": 236, "symmetry": "Eg", "allowed_in": "Raman", "gruneisen_parameter": 1.97, "slope_cm-1_per_GPa": 3.2, "kinetic_energy_and_motion": "Ni 86%"}, {"frequency_cm-1": 239, "symmetry": "Eu", "allowed_in": "infrared", "gruneisen_parameter": 2.02, "slope_cm-1_per_GPa": 3.4, "kinetic_energy_and_motion": "Ni 93%"}, {"frequency_cm-1": 279, "symmetry": "A2u", "allowed_in": "infrared", "gruneisen_parameter": 1.99, "slope_cm-1_per_GPa": 3.9, "kinetic_energy_and_motion": "Ni 100%"}, {"frequency_cm-1": 283, "symmetry": "A2u", "allowed_in": "infrared", "gruneisen_parameter": 2.44, "slope_cm-1_per_GPa": 4.8, "kinetic_energy_and_motion": "Ni 100%"}, {"frequency_cm-1": 302, "symmetry": "A1g", "allowed_in": "Raman", "gruneisen_parameter": 2.19, "slope_cm-1_per_GPa": 4.6, "kinetic_energy_and_motion": "Ni 100%"}], "bulk_modulus_GPa": 144, "percent_change_of_axes_for_1_percent_of_volume": {"a": 0.33, "c": 0.34}}, "ground_state": {"method": "r²SCAN", "program": "dft", "energy_above_hull_meV_per_atom": 0, "magnetic_order": "ferromagnetic"}, "notes_on_the_results": {"notes": ["If it's really a metal, free electrons largely hide the infrared lines.", "A separate calculation of its harmonic spectrum, by frozen waves, found no imaginary mode at its own wavevectors.", "The remaining notes are on the crystal's structure and ground state.", "DFT often gives a metal weak moments that the real one lacks, so this one's may not be real."]}, "run_times": {"this_property": ["r²SCAN relaxation in a fixed cell, 5 runs (12 atoms, 500 k-points, spin-polarised): from 13 s (1 step) to 29 s (3 steps) on 16 vCPUs (AMD EPYC), summing to 1.8 min.", "r²SCAN finite-difference Γ-point phonons with their ground state, 3 runs (12 atoms, 500 k-points, spin-polarised): 8.9 to 16 min each on 16 vCPUs, summing to 40 min.", "Together these used 11 vCPU-hours."]}}